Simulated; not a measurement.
{"formula": "Ba3Ho4O9", "space_group": "R32", "property": "surface energy and band edges", "of": {"face": "(0 1 -1 2)", "terminations": ["BaO, with O at 0.61 Å beneath it as cut", "O, with Ba at 0.19 Å beneath it as cut"]}, "method": {"name": "r²SCAN on a slab", "program": "our DFT code"}, "notes": ["The slab's two sides differ, so its energy and stress are their means, and any pair of numbers is in the order of the terminations.", "The slab is bare and stoichiometric. A learned potential (PET-OMat) chose its cut and starting positions, from which r²SCAN relaxed it, with its middle held.", "The remaining notes are on the crystal's structure and ground state.", "Ho is calculated as trivalent, with its 4f electrons held in the core, so their moment and levels are left out. Its PAW file is pslibrary's, regenerated with an added f projector that was set by agreement with VASP.", "The gap in r²SCAN is usually too narrow, but the 4f levels that are left out, above all Pr's and Tb's, can really lie inside a wide gap, and make the real one narrower still."], "caution": "Some of these results are doubtful; see the notes after them.", "values": {"mean_surface_energy_J_per_m2": null, "ionisation_energy_eV": null, "electron_affinity_eV": null}, "structure": {"cell": {"a": 6.066, "c": 25.263}, "sites": [["Ba", "3a", 0, 0, 0], ["Ba", "6c", 0, 0, 0.4174], ["Ho", "6c", 0, 0, 0.1568], ["Ho", "6c", 0, 0, 0.2819], ["O", "9d", 0.4393, 0, 0], ["O", "18f", 0.0135, 0.5643, 0.4438]], "relaxed_in": "r²SCAN", "starting_structure": "a calculated one from the Materials Project", "slab": {"atoms": 80, "thickness_A": 24.3, "surface_cell": {"a": 6.07, "b": 9.12, "gamma": 90.0}}}, "ground_state": {"method": "r²SCAN", "program": "our DFT code", "energy_above_hull_meV_per_atom": 24, "magnetic_order_without_4f_moments": "none"}, "notes_on_the_results": {"notes": ["More than 3.5 Å below the face, neighbouring atoms move 0.5 Å against each other as the slab relaxes, so it may no longer be a piece of this crystal. So its figures are unreliable, and none is given as a value.", "The cut breaks 12.7 Ba–O (2.66 to 3.35 Å) and 5.4 Ho–O (2.19 to 2.21 Å) bonds per nm², besides 5.4 Ba–O (3.40 to 3.45 Å) contacts, for the two new faces together.", "The remaining notes are on the crystal's structure and ground state.", "The crystal's relaxation began in space group R3 with 16 atoms in the primitive cell, and ended within 0.03 Å of the higher symmetry of space group R32.", "The crystal lies 24 meV per atom above another structure of this formula, one from our own calculations in space group R-3c."], "on_the_method": {"known_error": "None applies, since it gives no value."}}, "run_times": {"this_property": ["The learned potential PET-OMat, first guess at the structure, which DFT may not use (16 atoms): 8 s on 4 vCPUs (AMD EPYC).", "The learned potential PET-OMat, screening and relaxations of candidate slabs, 3 runs (at most 128 atoms): from 74 s (1 face) to 11 min (14 faces) on 16 vCPUs (AMD EPYC), summing to 14 min.", "Our DFT code, r²SCAN single point, 8 runs (cell with vacuum): from 13 s (48 atoms, 16 k-points) to 3.3 min (160 atoms, 8 k-points) on 16 vCPUs (AMD EPYC), summing to 8.4 min.", "Our DFT code, r²SCAN single point, 7 runs: from 18 s (32 atoms, 4 k-points, cell with vacuum) to 63 s (32 atoms, 40 k-points) on 4 vCPUs (AMD EPYC), summing to 3.6 min.", "Our DFT code, r²SCAN relaxation in a fixed cell, 8 runs (cell with vacuum): from 19 s (32 atoms, 9 k-points, 7 steps) to 4.1 min (160 atoms, 3 k-points, 10 steps) on 16 vCPUs (AMD EPYC), summing to 8.7 min.", "Our DFT code, r²SCAN single point with band energies, 4 runs (cell with vacuum): from 23 s (48 atoms, 16 k-points, bands at 8 k-points) to 5.8 min (160 atoms, 8 k-points, bands at 11 k-points) on 16 vCPUs (AMD EPYC), summing to 8.9 min.", "Our DFT code, r²SCAN single point with band energies, 2 runs (16 atoms, bands at 1 k-point): 7 s (25 k-points) and 7 s (32 k-points) on 4 vCPUs (AMD EPYC).", "Our DFT code, HSE06 single point with band energies (16 atoms, 25 k-points, bands at 5 k-points): 2.1 min on 16 vCPUs (AMD EPYC).", "Our DFT code, HSE06 single point, 2 runs (32 atoms, 4 k-points, cell with vacuum): 2.7 to 4.9 min each on 16 vCPUs (AMD EPYC).", "Together these used 13 vCPU-hours.", "These runs were for 4 cuts of its faces together."]}}